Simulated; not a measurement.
{"formula": "YSc2AgN", "space_group": "P4/mmm", "property": "orbital make-up of the electronic states", "method": {"name": "r²SCAN, with Löwdin's projections of the states", "program": "our DFT code", "known_error": "In our tests on 61 crystals, our DFT code and VASP agreed within 0.05 eV on a centre and 1 point on a share nine times in ten, but another choice of orbitals often changes a share by 10 to 60% of itself, and typically moves a centre by 0.1 eV, or by 0.3 for an early metal's d and 0.7 for a metal's p."}, "notes": ["Our DFT code projects the states on free atoms' orbitals, made orthogonal by Löwdin's method, and our own script averages over energy, so counts and shares are approximate.", "A shell's centre is the mean energy of the middle 80% of its filled states, over all its element's atoms, and its marks are the means around their 10% and 90% points. Its count includes its share of the bonds, so a formally empty shell has one too.", "What a shell has below the lowest energy that is counted, as in the 2s bands of N, O and F, is left out, so its count can be short.", "Energies are from the Fermi level, and states are counted down to −12 eV. A shell may have gaps between its marks, so its centre is a mean and needn't be a level. Weight in a distant band can pull a mark far out, and the centre too.", "Densities of states are of both spins, and are converged to about 5%, except beside narrow peaks and in dips. Those at the Fermi level are averaged over about 0.1 eV, so beside a steep edge they take in its tail.", "The rest of the states lies in shells that aren't named, such as most elements' outer s, or in no orbital, as between the atoms. Most metals' empty p shells aren't projected on, so their neighbours' counts and shares take in part of that weight.", "The d shells of Y and Sc are wide enough to take in part of the neighbours' states, so their weight in the filled states and at the Fermi level can be too high."], "caution": "The crystal's structure or ground state is in some doubt; see the notes after the results.", "structure": {"cell": {"a": 4.41, "c": 4.836}, "sites": [["Y", "1a", 0, 0, 0], ["Sc", "2e", 0, 0.5, 0.5], ["Ag", "1c", 0.5, 0.5, 0], ["N", "1b", 0, 0, 0.5]], "relaxed_in": "r²SCAN", "starting_structure": "a calculated one from the Alexandria database"}, "values": {"filled_shells": {"Y 4d": {"electrons_per_atom": 2.1, "centre_eV": -2.03, "lower_mark_eV": -5.0, "upper_mark_eV": -0.2}, "Sc 3d": {"electrons_per_atom": 1.7, "centre_eV": -1.89, "lower_mark_eV": -4.9, "upper_mark_eV": -0.1}, "Ag 4d": {"electrons_per_atom": 9.7, "centre_eV": -4.83, "lower_mark_eV": -5.1, "upper_mark_eV": -4.6}, "N 2p": {"electrons_per_atom": 4.2, "centre_eV": -4.13, "lower_mark_eV": -5.3, "upper_mark_eV": -3.2}}, "states_at_the_fermi_level_per_eV_per_atom": 0.63, "mean_states_per_eV_per_atom_in_ranges_from_the_fermi_level": {"−1.5 to 0 eV": 0.59, "−0.3 to 0 eV": 0.87, "0 to 0.3 eV": 0.71, "0 to 1.5 eV": 0.72}, "shares_at_the_fermi_level_percent": {"Sc 3d": 53, "Y 4d": 23, "Ag 4d": 2, "N 2p": 1, "the rest": 20}, "states_at_the_fermi_level_per_eV_per_atom_of_its_element": {"Y 4d": 0.73, "Sc 3d": 0.84, "Ag 4d": 0.078, "N 2p": 0.018}}, "ground_state": {"method": "r²SCAN", "program": "our DFT code", "energy_above_hull_meV_per_atom": 70, "magnetic_order": "ferromagnetic"}, "notes_on_the_results": {"notes": ["Within 1.5 eV of the Fermi level the density of states, per eV and atom and averaged over about 0.1 eV, is highest (0.96) at +1.10 eV. Within 1.5 eV of the Fermi level it is lowest (0.30) at the lower end of that range.", "The remaining notes are on the crystal's structure and ground state.", "DFT often gives a metal weak moments that the real one lacks, so this one's may not be real."]}, "run_times": {"this_property": ["Our DFT code, r²SCAN single point with density of states (5 atoms, 8×8×8 k-mesh, 3,150-point k-mesh for the density of states, spin-polarised): 21 s on 16 vCPUs (AMD EPYC)."]}}